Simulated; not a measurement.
{"formula": "Sr2Ca(BO3)2", "space_group": "R-3m", "property": "point defect", "of": {"defect": "Sr vacancy"}, "method": {"name": "r²SCAN supercell at one k-point, searched from several starting structures in PBEsol, corrected for its size, and set against HSE06's band edges", "program": "VASP 6.6.1, with our DFT code for the band edges and the permittivity, and pydefect 0.10.1 for the correction"}, "notes": ["Charges from +2 to −2 were calculated, in a supercell of 66 atoms whose images lie 10.0 Å apart. There, at one mean-value k-point, away from Γ, VASP relaxed 20 defect structures with PBEsol, and then, with r²SCAN, the best at each charge that the defect held. A relaxation stops, often at its first step in the second functional, once it is predicted to gain under 4 meV more in the first or 8 meV in the second, and that gain is counted. One that runs out of steps may have up to 50 meV left. The size correction (after Kumagai and Oba) uses a static permittivity of 8.8 to 12.8 by axis.", "Only the nearest neighbours are listed, so longer bonds may be left out.", "The remaining notes are on the crystal's structure and ground state.", "The gap in r²SCAN is typically 20 to 30% too narrow, by our tests."], "caution": "Some of these results are doubtful; see the notes after them.", "values": {"stable_charges": null, "transition_levels": null, "formation_energy_with_fermi_level_at_valence_band_top_eV": null, "formation_energy_with_fermi_level_in_mid_gap_eV": null}, "structure": {"cell": {"a": 5.293, "c": 17.506}, "sites": [["Sr", "6c", 0, 0, 0.2103], ["Ca", "3a", 0, 0, 0], ["B", "6c", 0, 0, 0.4224], ["O", "18h", 0.1504, 0.8496, 0.5773]], "relaxed_in": "r²SCAN", "starting_structure": "a calculated one from the Open Quantum Materials Database"}, "ground_state": {"method": "r²SCAN", "program": "our DFT code", "energy_above_hull_meV_per_atom": 30, "magnetic_order": "none"}, "notes_on_the_results": {"notes": ["The band edges are HSE06's, by our DFT code, 5.2 eV apart. Aligned by the mean electrostatic potential, HSE06's valence-band top lies 0.80 eV below r²SCAN's, and its conduction-band bottom 0.25 eV above r²SCAN's, whose gap is 4.17 eV with the supercell's settings. Unless it is said below, a deep level stays put while those edges move, so its depth changes by that edge's shift.", "The defect's levels aren't settled, since the perfect crystal itself gains by the distortion that the defect sets off.", "What follows is what came out all the same, and none of it is settled. Started from the distortion around one of the defect's states, the perfect supercell falls by 1.17 eV in PBEsol, and each state's energy may hold a gain of that kind. As the Fermi level rises through the gap, the defect's charge goes from 0 to −2. (0/−2) isn't settled: at a charge of −1, not every starting structure settled in the search for a distortion that traps its hole. Whatever that state's energy, the charges 0 and −2 cross 0.68 eV above the valence-band top and 4.54 eV below the conduction-band bottom. The charge of 0 may not be stable at all, since the state at a charge of −1 may lie lower.", "At a charge of −2, its 9 nearest O (at first 2.71 Å away) move about 0.15 Å outwards, and its 3 nearest B (at first 3.11 Å away) move about 0.1 Å outwards. At a charge of 0, one O atom nearby moves 1.5 Å, and then has 1 B at 1.34 Å, while 2 other O atoms move 0.8 to 1.5 Å, and two O have formed a bond of 1.49 Å.", "Formation energy, not settled: −0.87 eV with the Fermi level in mid-gap (3.00 eV at the valence-band top and −6.08 eV at the conduction-band bottom), under the conditions of growth that favour the defect most, with a chemical potential, counted from the element at 0 K, of −5.66 eV for Sr, in equilibrium with O₂ gas at 1000 K and 1 bar, solid Ca₃(BO₃)₂ from the Materials Project, solid Sr₃(BO₃)₂ from the Materials Project and solid SrCaB₂O₅ (structure by analogy). Under the conditions that favour it least, it costs 4.25 eV more. Where the energy is below zero, the defect would form until it had moved the Fermi level. These energies put the crystal 30 meV per atom above its competing phases of other formulas, so it is taken as level with them, which narrows the chemical potentials' range or fixes them.", "At a charge of +2 and 0 at least one starting structure didn't settle, or rearranged the whole cell, and is left out. At a charge of 0 or above, the vacancy's holes can bond the anions around it in many ways. So further starting structures brought those anions together, or moved one towards the empty site. The most promising new structures, if any, were also relaxed in r²SCAN, and count where it finds them clearly lower. A still lower one isn't ruled out. Not every starting structure settled in the search for a distortion that traps a hole at a charge of −2, so a lower state at a charge of −1 may have been missed.", "These further numbers aren't settled. At a charge of −1 the search for a trapped hole found one that is bound by 1.68 eV, but without the hole that structure relaxes in PBEsol to 0.73 eV below the counted one at −2. The distortion that traps the hole costs 1.23 eV, so that its light would peak at 2.31 eV. With a calculated band mass of 1.4 free-electron masses, a hydrogen-like model would bind the hole at a charge of −1 by roughly 0.61 eV, though it doesn't hold for so tight an orbit.", "The remaining notes are on the crystal's structure and ground state.", "Another structure of this formula, one from OQMD in space group C2/m, lies 27 meV per atom below the crystal."], "on_the_method": {"known_error": "This sort of defect wasn't checked systematically, but donors' levels deeper than 0.1 eV were 0.4 eV from measured ones on average, and anion vacancies' 0.6 eV; formation energies were 0.5 eV off for Schottky and Frenkel pairs, nearly all in halides, and a like calculation of neutral oxygen vacancies was 0.8 eV off."}}, "run_times": {"this_property": ["Our DFT code, r²SCAN single point (11 atoms, 108 k-points): 6 s on 4 vCPUs (AMD EPYC).", "Our DFT code, HSE06 single point with band energies (11 atoms, 50 k-points, bands at 1 k-point): 22 s on 16 vCPUs (AMD EPYC).", "Our DFT code, r²SCAN single point with band energies (11 atoms, 196 k-points, bands at 4 k-points): 11 s on 4 vCPUs (AMD EPYC).", "Our DFT code, r²SCAN DFPT Γ-point phonons, permittivity and Born charges with their ground state (11 atoms, 108 k-points, further k-points of its own for the field's response): 19 s on 16 vCPUs (AMD EPYC).", "pydefect, finite-size charge corrections, 22 runs: 2 to 5 s each on 4 vCPUs, summing to 57 s.", "Its runs, timed or not, include those on the perfect crystal, and any on an element, but not those behind its hull of competing phases."]}}